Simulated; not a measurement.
{"formula": "Ca2Sc4Bi3O2", "space_group": "I4/mmm", "property": "optical response and colour of a metal", "method": {"name": "r²SCAN", "program": "dft", "known_error": "In our tests on 21 metals, its reflectance near 633 nm missed the measured one by 4 percentage points in the median, but by 19 to 28 in copper, TiN and AuAl₂, and in an earlier test by 38 in VN."}, "notes": ["The spectrum is that of independent particles, without local fields or spin–orbit coupling. The free electrons' damping isn't calculated, but taken as 0.1 eV. The transitions between bands are smeared by 0.1 eV, and their lifetimes, which would smooth peaks and dips, are left out.", "A reflectance is a flat surface's at normal incidence, and the colour is that of its mirror reflection in daylight. They and ε are means over polarisations. The film is free-standing and has that mean ε, and the sunlight is AM1.5G. The sphere is far smaller than the wavelength, and a value for a range is a mean over photon energy. The dip is the lowest clear local minimum from 390 to 750 nm, and its place is only rough.", "These are the figures of the magnetic order that is given, and can change much with that order. The plasma energy and colour can be far off if the moments are false.", "The lowest plasmon is taken as the first energy at which ε₁ rises through zero with an ε₂ under 2, or under 5 if that zero is sharp. The strongest peak of energy loss can lie far higher. Over 8 eV ε₁ often grazes zero, so the plasmon can be many eV wide, and another zero could have counted. Its energy hasn't been tested against measurement."], "caution": "The crystal's structure or ground state is in some doubt; see the notes after the results.", "structure": {"cell": {"a": 4.429, "c": 24.913}, "sites": [["Ca", "4e", 0, 0, 0.308], ["Sc", "8g", 0, 0.5, 0.0827], ["Bi", "2a", 0, 0, 0], ["Bi", "4e", 0, 0, 0.1736], ["O", "4e", 0, 0, 0.4077]], "relaxed_in": "r²SCAN", "starting_structure": "a calculated one from the Alexandria database"}, "values": {"unscreened_plasma_energy_of_free_electrons_eV": 1.94, "least_unscreened_plasma_energy_over_polarisations_eV": 0.56, "polarisation_of_plasmon_and_onset": "across c", "lowest_plasmon_eV": 14.27, "interband_onset_eV": null, "reflectance_percent": {"450 nm": 36, "550 nm": 30, "633 nm": 27, "650 nm": 26}, "permittivity_at_633_nm": {"ε1": 7.6, "ε2": 4.6}, "dip_in_reflectance": {"wavelength_nm": 690, "reflectance_percent": 24}, "interband_ε2": {"0.5 eV": 25, "0.75 eV": 13, "1 eV": 16, "1.25 eV": 7.4, "1.5 eV": 5.5, "2 eV": 4.6, "3 eV": 10, "5 eV": 8.6}, "colour_CIELAB": {"L*": 62, "a*": -1, "b*": -7, "C*": 7}, "sunlight_absorbed_by_an_opaque_piece_percent": 65, "daylight_through_a_10_nm_film_percent": 53, "width_of_hyperbolic_range_eV": 0.0, "absorption_of_a_small_sphere_in_water_um2_per_um3": {"400 to 700 nm": 9.0, "700 to 1350 nm": 9.5}, "mean_interband_ε2_from_800_to_2500_nm": 13}, "ground_state": {"method": "r²SCAN", "program": "dft", "energy_above_hull_meV_per_atom": 59, "magnetic_order": "antiferromagnetic"}, "notes_on_the_results": {"notes": ["The free electrons' plasma energy is 1.94 eV (2.3 across c and 0.6 along c). The plasmon is given for light polarised across c, where the crystal conducts best. That polarisation's ε₁ first rises through zero at 1.10 eV, but with an ε₂ of 8.4 that is too damped to count as a plasmon. The lowest zero that is sharp, or has little loss, is the plasmon at 14.27 eV.", "Up to 8 eV, the mean ε₂ of the transitions between bands has local peaks of 25 at 0.5 eV and 12 at 3.6 eV. For light polarised across c, the ε₂ of the transitions between bands is already over 1 at 0.3 eV, the lowest energy that is looked at, so no onset is given. A clear window, in which it stays under 1 just above the plasmon, is looked for only where the plasmon lies under 5 eV.", "At 633 nm, depending on the polarisation, it reflects 28% across c and 24% along c, a contrast of 4 points.", "Between 0.5 and 5 eV, a small sphere of it in water absorbs with its most prominent peak at 1.27 eV, where its cross-section for each volume is 12 μm² per μm³ and ε is −0.03 + 9.1i for the polarisation that absorbs most. By 5 eV that cross-section has risen further, to 54. The sphere's plasmon needs ε₁ near −3.5 and a small ε₂.", "From 0.3 eV, the lowest energy that is looked at, to 1.09 eV, ε₁ is negative for one polarisation and positive for another, and that is the widest of several such stretches. But to count as hyperbolic it has to be larger in size than ε₂ in both, and no such range is 0.05 eV wide. Within that stretch it comes nearest at 0.30 eV, where ε is −27 + 37i across c and 33 + 11i along c.", "The remaining notes are on the crystal's structure and ground state.", "Only some starts reach its moments, and DFT often gives such a metal moments that the real one lacks, so this one's may not be real."]}, "run_times": {"this_property": ["r²SCAN single point with independent-particle optics (11 atoms, 400 k-points, 100-point k-mesh for the optics, 162 bands, k·p interpolation between the k-points, spin-polarised): 73 s on 16 vCPUs (AMD EPYC)."]}}